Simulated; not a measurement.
{"formula": "La2Y2Sn2O", "space_group": "I4/mmm", "property": "surface energy and work function", "of": {"face": "(1 0 1)", "termination": "half a plane of YO, with La at 0.79 Å beneath it as cut"}, "method": {"name": "r²SCAN on a slab", "program": "dft", "known_error": "In our r²SCAN tests on four faces of Fe and Ni, work functions were 0.25 to 1.0 eV too low, and Fe's mean surface energy matched measurement; other magnets' are untested."}, "notes": ["The slab was started in the crystal's magnetic order, and no other was tried at the face.", "The surface stress is rough: in our test on one face of a metal, it went from 0.8 to 1.9 N/m with the mesh and the thickness.", "The cut leaves half of one plane on each side, and a face that ends in a whole plane can have very different values.", "The cut breaks 9.5 La–Sn (3.39 Å), 9.5 La–Y (3.86 Å), 4.7 Y–Sn (3.25 Å), 4.7 Y–Y (3.29 Å), 2.4 La–O (3.08 Å) and 2.4 Y–O (2.33 Å) bonds per nm², for the two new faces together.", "The slab is bare and stoichiometric. A learned potential (PET-OMat) chose its cut and starting positions, from which r²SCAN relaxed it. A reconstruction may have been missed, and no other thickness was tried.", "The values leave out spin–orbit coupling.", "The remaining notes are on the crystal's structure and ground state.", "r²SCAN can give a metal moments that are too large, or that the real one lacks, and can choose the wrong order."], "values": {"surface_energy_J_per_m2": 1.06, "work_function_eV": 2.47, "tensile_surface_stress_averaged_over_directions_N_per_m": 1.0, "outer_atoms_move_out_from_slab_middle_A": {"Y": -0.03, "O": -0.24}}, "structure": {"cell": {"a": 4.657, "c": 17.518}, "sites": [["La", "4e", 0, 0, 0.1758], ["Y", "4c", 0, 0.5, 0], ["Sn", "4e", 0, 0, 0.3706], ["O", "2a", 0, 0, 0]], "relaxed_in": "r²SCAN", "starting_structure": "a guess, made by putting other elements into another crystal's structure, and relaxing or resizing it with learned potentials", "slab": {"atoms": 42, "thickness_A": 13.5, "surface_cell": {"a": 4.66, "b": 18.13, "gamma": 90.0}}}, "ground_state": {"method": "r²SCAN", "program": "dft", "energy_above_hull_meV_per_atom": 0, "magnetic_order": "ferromagnetic"}, "notes_on_the_results": {"notes": ["Another cut of this face gives 1.07 J/m², as the mean of its two sides."]}, "run_times": {"this_property": ["The learned potential PET-OMat, first guess at the structure, which DFT may not use (7 atoms): 9 s on 4 vCPUs (Intel Xeon).", "The learned potential PET-OMat, screening and relaxations of candidate slabs, 3 runs (at most 96 atoms): from 41 s (1 face) to 3.4 min (13 faces) on 16 vCPUs (AMD EPYC), summing to 4.9 min.", "r²SCAN relaxation in a fixed cell, 5 runs (spin-polarised, cell with vacuum): from 36 s (14 atoms, 64 k-points, 7 steps) to 4.3 min (21 atoms, 32 k-points, 6 steps) on 16 vCPUs, summing to 15 min.", "r²SCAN single point, 10 runs (spin-polarised): from 18 s (14 atoms, 144 k-points, cell with vacuum) to 7.6 min (21 atoms, 60 k-points, cell with vacuum) on 16 vCPUs, summing to 32 min.", "Together these used 14 vCPU-hours.", "These runs were for 5 cuts of its faces together."]}}